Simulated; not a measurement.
{"formula": "CuC6H8O4·2H2O", "space_group": "P-1", "property": "infrared spectrum", "method": {"name": "r²SCAN+rVV10, from the harmonic vibrations at Γ and the Born charges, with those charges from Berry phases, and with the electronic permittivity in HSE06", "program": "dft", "known_error": "In our tests of r²SCAN on 200 measured infrared and Raman lines of 41 crystals, half of the frequencies were within 1.6% and nine in ten within 7%, soft ones worst, but no intensity was compared with a measurement; none of those tests was on a magnet."}, "notes": ["In our tests HSE06's electronic permittivity was 5% below the measured one in MnO, and 7 to 25% below PBEsol+U's in four oxides.", "By symmetry, the optical modes are 36Ag, seen in Raman spectra alone; and 36Au, seen in infrared spectra alone.", "Only a few kinds of bond are examined in naming a mode's motion, so it may also stretch others.", "The lines are at their harmonic, transverse frequencies. Stability away from Γ wasn't calculated. Intensities are areas, averaged over directions and for a mole of the formula as it's written. A relative one has the largest as 100, and is null where symmetry forbids the line. Only the main shares of the kinetic energy are given.", "The remaining notes are on the crystal's structure and ground state.", "r²SCAN binds monovalent Cu in oxides too weakly against divalent Cu and the metal, by about 0.1 eV for each Cu atom in our test against measurement. So it makes Cu₂O unstable against CuO and Cu, though the real one is stable.", "Without a U, the gap in r²SCAN+rVV10 of a compound with moments on an open d shell can be several times too narrow.", "r²SCAN+rVV10 can choose the wrong magnetic order, or give one to a crystal that really has none."], "caution": "Some of these results are doubtful; see the notes after them.", "values": {"infrared_active_lines": 36, "strongest_line_cm-1": 2935, "its_intensity_km_per_mol": 5324, "total_intensity_km_per_mol": 15733, "highest_polar_longitudinal_frequency_cm-1": 3231, "lines": [{"frequency_cm-1": 71, "symmetry": "Au", "relative_intensity": 0, "raman_active": false, "kinetic_energy": "C 40%, O 28%, Cu 23%"}, {"frequency_cm-1": 79, "symmetry": "Ag", "relative_intensity": null, "raman_active": true, "kinetic_energy": "C 46%, O 38%, H 16%", "motion": "turns C₆H₈O₄ groups"}, {"frequency_cm-1": 106, "symmetry": "Au", "relative_intensity": 0, "raman_active": false, "kinetic_energy": "C 44%, Cu 32%"}, {"frequency_cm-1": 106, "symmetry": "Ag", "relative_intensity": null, "raman_active": true, "kinetic_energy": "O 63%, C 32%", "motion": "turns C₆H₈O₄ groups"}, {"frequency_cm-1": 127, "symmetry": "Au", "relative_intensity": 0, "raman_active": false, "kinetic_energy": "C 47%, H 38%", "motion": "bends C₆H₈O₄ groups"}, {"frequency_cm-1": 133, "symmetry": "Ag", "relative_intensity": null, "raman_active": true, "kinetic_energy": "O 69%, H 18%"}, {"frequency_cm-1": 164, "symmetry": "Au", "relative_intensity": 0, "raman_active": false, "kinetic_energy": "O 58%, C 27%", "motion": "bends C₆H₈O₄ groups"}, {"frequency_cm-1": 165, "symmetry": "Ag", "relative_intensity": null, "raman_active": true, "kinetic_energy": "O 68%, H 17%", "motion": "turns C₆H₈O₄ groups"}, {"frequency_cm-1": 189, "symmetry": "Au", "relative_intensity": 0, "raman_active": false, "kinetic_energy": "O 46%, Cu 36%"}, {"frequency_cm-1": 211, "symmetry": "Ag", "relative_intensity": null, "raman_active": true, "kinetic_energy": "O 80%", "motion": "shifts H₂O groups"}, {"frequency_cm-1": 221, "symmetry": "Ag", "relative_intensity": null, "raman_active": true, "kinetic_energy": "C 45%, H 33%, O 22%", "motion": "bends C₆H₈O₄ groups"}, {"frequency_cm-1": 224, "symmetry": "Au", "relative_intensity": 0, "raman_active": false, "kinetic_energy": "O 87%"}, {"frequency_cm-1": 240, "symmetry": "Au", "relative_intensity": 1, "raman_active": false, "kinetic_energy": "O 52%, Cu 27%, C 17%"}, {"frequency_cm-1": 253, "symmetry": "Ag", "relative_intensity": null, "raman_active": true, "kinetic_energy": "O 79%, C 16%", "motion": "bends C₆H₈O₄ groups"}, {"frequency_cm-1": 288, "symmetry": "Au", "relative_intensity": 2, "raman_active": false, "kinetic_energy": "O 71%", "motion": "shifts H₂O groups"}, {"frequency_cm-1": 300, "symmetry": "Ag", "relative_intensity": null, "raman_active": true, "kinetic_energy": "O 68%, C 20%", "motion": "shifts H₂O groups"}, {"frequency_cm-1": 326, "symmetry": "Au", "relative_intensity": 2, "raman_active": false, "kinetic_energy": "Cu 40%, C 31%, O 21%"}, {"frequency_cm-1": 376, "symmetry": "Ag", "relative_intensity": null, "raman_active": true, "kinetic_energy": "O 64%, C 27%", "motion": "bends C₆H₈O₄ groups"}, {"frequency_cm-1": 382, "symmetry": "Au", "relative_intensity": 2, "raman_active": false, "kinetic_energy": "O 43%, C 38%", "motion": "bends C₆H₈O₄ groups"}, {"frequency_cm-1": 429, "symmetry": "Ag", "relative_intensity": null, "raman_active": true, "kinetic_energy": "O 60%, C 27%"}, {"frequency_cm-1": 467, "symmetry": "Au", "relative_intensity": 0, "raman_active": false, "kinetic_energy": "O 66%, Cu 22%", "motion": "shifts H₂O groups"}, {"frequency_cm-1": 534, "symmetry": "Ag", "relative_intensity": null, "raman_active": true, "kinetic_energy": "O 51%, H 26%, C 23%", "motion": "bends C₆H₈O₄ groups"}, {"frequency_cm-1": 550, "symmetry": "Au", "relative_intensity": 0, "raman_active": false, "kinetic_energy": "O 39%, C 29%, H 27%", "motion": "bends C₆H₈O₄ groups"}, {"frequency_cm-1": 645, "symmetry": "Au", "relative_intensity": 1, "raman_active": false, "kinetic_energy": "O 43%, C 34%, H 20%", "motion": "bends C₆H₈O₄ groups"}, {"frequency_cm-1": 649, "symmetry": "Ag", "relative_intensity": null, "raman_active": true, "kinetic_energy": "C 43%, O 29%, H 28%", "motion": "bends C₆H₈O₄ groups"}, {"frequency_cm-1": 716, "symmetry": "Au", "relative_intensity": 2, "raman_active": false, "kinetic_energy": "H 69%, C 16%, O 16%", "motion": "bends C₆H₈O₄ groups"}, {"frequency_cm-1": 721, "symmetry": "Ag", "relative_intensity": null, "raman_active": true, "kinetic_energy": "O 55%, C 33%", "motion": "bends C₆H₈O₄ groups"}, {"frequency_cm-1": 740, "symmetry": "Au", "relative_intensity": 4, "raman_active": false, "kinetic_energy": "H 36%, C 34%, O 30%", "motion": "bends C₆H₈O₄ groups"}, {"frequency_cm-1": 787, "symmetry": "Ag", "relative_intensity": null, "raman_active": true, "kinetic_energy": "H 61%, C 35%", "motion": "bends C₆H₈O₄ groups"}, {"frequency_cm-1": 790, "symmetry": "Au", "relative_intensity": 4, "raman_active": false, "kinetic_energy": "H 83%", "motion": "turns H₂O groups"}, {"frequency_cm-1": 830, "symmetry": "Ag", "relative_intensity": null, "raman_active": true, "kinetic_energy": "H 93%", "motion": "turns H₂O groups"}, {"frequency_cm-1": 905, "symmetry": "Au", "relative_intensity": 3, "raman_active": false, "kinetic_energy": "H 69%, C 27%", "motion": "bends C₆H₈O₄ groups"}, {"frequency_cm-1": 917, "symmetry": "Ag", "relative_intensity": null, "raman_active": true, "kinetic_energy": "H 86%", "motion": "turns H₂O groups"}, {"frequency_cm-1": 919, "symmetry": "Au", "relative_intensity": 6, "raman_active": false, "kinetic_energy": "H 79%, C 15%", "motion": "turns H₂O groups"}, {"frequency_cm-1": 950, "symmetry": "Au", "relative_intensity": 0, "raman_active": false, "kinetic_energy": "O 47%, C 42%", "motion": "stretches C–C"}, {"frequency_cm-1": 958, "symmetry": "Ag", "relative_intensity": null, "raman_active": true, "kinetic_energy": "O 46%, C 37%, H 17%", "motion": "stretches C–C"}, {"frequency_cm-1": 993, "symmetry": "Au", "relative_intensity": 3, "raman_active": false, "kinetic_energy": "H 97%", "motion": "turns H₂O groups"}, {"frequency_cm-1": 997, "symmetry": "Ag", "relative_intensity": null, "raman_active": true, "kinetic_energy": "H 98%", "motion": "turns H₂O groups"}, {"frequency_cm-1": 1052, "symmetry": "Au", "relative_intensity": 0, "raman_active": false, "kinetic_energy": "C 70%, H 27%", "motion": "stretches C–C"}, {"frequency_cm-1": 1060, "symmetry": "Ag", "relative_intensity": null, "raman_active": true, "kinetic_energy": "C 67%, H 32%", "motion": "stretches C–C"}, {"frequency_cm-1": 1089, "symmetry": "Ag", "relative_intensity": null, "raman_active": true, "kinetic_energy": "C 53%, H 44%", "motion": "bends C₆H₈O₄ groups"}, {"frequency_cm-1": 1092, "symmetry": "Ag", "relative_intensity": null, "raman_active": true, "kinetic_energy": "C 75%, H 24%", "motion": "stretches C–C"}, {"frequency_cm-1": 1152, "symmetry": "Au", "relative_intensity": 1, "raman_active": false, "kinetic_energy": "H 80%, C 18%", "motion": "bends C₆H₈O₄ groups"}, {"frequency_cm-1": 1223, "symmetry": "Au", "relative_intensity": 1, "raman_active": false, "kinetic_energy": "H 74%, C 22%", "motion": "bends C₆H₈O₄ groups"}, {"frequency_cm-1": 1262, "symmetry": "Ag", "relative_intensity": null, "raman_active": true, "kinetic_energy": "H 74%, C 25%", "motion": "bends C₆H₈O₄ groups"}, {"frequency_cm-1": 1287, "symmetry": "Ag", "relative_intensity": null, "raman_active": true, "kinetic_energy": "H 62%, C 29%", "motion": "bends C₆H₈O₄ groups"}, {"frequency_cm-1": 1305, "symmetry": "Au", "relative_intensity": 4, "raman_active": false, "kinetic_energy": "H 77%, C 19%", "motion": "bends C₆H₈O₄ groups"}, {"frequency_cm-1": 1318, "symmetry": "Ag", "relative_intensity": null, "raman_active": true, "kinetic_energy": "H 93%", "motion": "bends C₆H₈O₄ groups"}, {"frequency_cm-1": 1336, "symmetry": "Au", "relative_intensity": 8, "raman_active": false, "kinetic_energy": "H 48%, C 38%", "motion": "bends C₆H₈O₄ groups"}, {"frequency_cm-1": 1378, "symmetry": "Ag", "relative_intensity": null, "raman_active": true, "kinetic_energy": "H 55%, C 42%", "motion": "bends C₆H₈O₄ groups"}, {"frequency_cm-1": 1406, "symmetry": "Au", "relative_intensity": 11, "raman_active": false, "kinetic_energy": "C 57%, H 31%"}, {"frequency_cm-1": 1421, "symmetry": "Ag", "relative_intensity": null, "raman_active": true, "kinetic_energy": "C 63%, O 20%, H 17%", "motion": "stretches C–O"}, {"frequency_cm-1": 1459, "symmetry": "Au", "relative_intensity": 4, "raman_active": false, "kinetic_energy": "H 91%", "motion": "bends C₆H₈O₄ groups"}, {"frequency_cm-1": 1462, "symmetry": "Ag", "relative_intensity": null, "raman_active": true, "kinetic_energy": "H 89%", "motion": "bends C₆H₈O₄ groups"}, {"frequency_cm-1": 1496, "symmetry": "Au", "relative_intensity": 3, "raman_active": false, "kinetic_energy": "H 90%", "motion": "bends C₆H₈O₄ groups"}, {"frequency_cm-1": 1500, "symmetry": "Ag", "relative_intensity": null, "raman_active": true, "kinetic_energy": "H 94%", "motion": "bends C₆H₈O₄ groups"}, {"frequency_cm-1": 1578, "symmetry": "Au", "relative_intensity": 37, "raman_active": false, "kinetic_energy": "C 64%, O 29%", "motion": "stretches C–O antisymmetrically"}, {"frequency_cm-1": 1585, "symmetry": "Ag", "relative_intensity": null, "raman_active": true, "kinetic_energy": "C 66%, O 29%", "motion": "stretches C–O antisymmetrically"}, {"frequency_cm-1": 1670, "symmetry": "Au", "relative_intensity": 2, "raman_active": false, "kinetic_energy": "H 92%", "motion": "bends H₂O groups"}, {"frequency_cm-1": 1676, "symmetry": "Ag", "relative_intensity": null, "raman_active": true, "kinetic_energy": "H 93%", "motion": "bends H₂O groups"}, {"frequency_cm-1": 2935, "symmetry": "Au", "relative_intensity": 100, "raman_active": false, "kinetic_energy": "H 92%", "motion": "stretches O–H"}, {"frequency_cm-1": 2960, "symmetry": "Ag", "relative_intensity": null, "raman_active": true, "kinetic_energy": "H 92%", "motion": "stretches O–H"}, {"frequency_cm-1": 3015, "symmetry": "Ag", "relative_intensity": null, "raman_active": true, "kinetic_energy": "H 94%", "motion": "stretches C–H"}, {"frequency_cm-1": 3018, "symmetry": "Au", "relative_intensity": 0, "raman_active": false, "kinetic_energy": "H 94%", "motion": "stretches C–H"}, {"frequency_cm-1": 3028, "symmetry": "Ag", "relative_intensity": null, "raman_active": true, "kinetic_energy": "H 94%", "motion": "stretches C–H"}, {"frequency_cm-1": 3037, "symmetry": "Au", "relative_intensity": 1, "raman_active": false, "kinetic_energy": "H 94%", "motion": "stretches C–H symmetrically"}, {"frequency_cm-1": 3057, "symmetry": "Ag", "relative_intensity": null, "raman_active": true, "kinetic_energy": "H 91%", "motion": "stretches C–H antisymmetrically"}, {"frequency_cm-1": 3073, "symmetry": "Au", "relative_intensity": 0, "raman_active": false, "kinetic_energy": "H 91%", "motion": "stretches C–H antisymmetrically"}, {"frequency_cm-1": 3092, "symmetry": "Ag", "relative_intensity": null, "raman_active": true, "kinetic_energy": "H 92%", "motion": "stretches C–H"}, {"frequency_cm-1": 3095, "symmetry": "Au", "relative_intensity": 2, "raman_active": false, "kinetic_energy": "H 92%", "motion": "stretches C–H"}, {"frequency_cm-1": 3149, "symmetry": "Ag", "relative_intensity": null, "raman_active": true, "kinetic_energy": "H 94%", "motion": "stretches O–H"}, {"frequency_cm-1": 3151, "symmetry": "Au", "relative_intensity": 85, "raman_active": false, "kinetic_energy": "H 94%", "motion": "stretches O–H"}]}, "structure": {"cell": {"a": 3.719, "b": 4.735, "c": 11.396, "alpha": 82.76, "beta": 83.28, "gamma": 85.82}, "sites": [["Cu", "1a", 0, 0, 0], ["H", "2i", 0.1258, 0.7912, 0.4415], ["H", "2i", 0.2328, 0.6719, 0.6606], ["H", "2i", 0.2209, 0.4032, 0.3063], ["H", "2i", 0.2307, 0.3931, 0.0963], ["H", "2i", 0.3274, 0.2925, 0.5225], ["H", "2i", 0.4283, 0.0955, 0.1485], ["C", "2i", -0.0468, 0.5004, 0.3326], ["C", "2i", 0.0557, 0.3843, 0.5482], ["C", "2i", 0.1505, 0.2765, 0.7662], ["O", "2i", 0.0061, 0.6923, 0.1285], ["O", "2i", 0.376, 0.0777, 0.7448], ["O", "2i", 0.3348, 0.2041, 0.0755]], "relaxed_in": "r²SCAN+rVV10", "starting_structure": "a measured one from the Crystallography Open Database"}, "ground_state": {"method": "r²SCAN+rVV10", "program": "dft", "energy_above_hull_meV_per_atom": 115, "magnetic_order": "ferromagnetic", "kind_of_order_is_decided_in_this_method": false}, "notes_on_the_results": {"notes": ["The second strongest line, at 3151 cm⁻¹, is 85% as strong as the strongest, so a small error could make them change places.", "The Born charges, as means over directions and each element's atoms, are 1.75 for Cu, 0.25 for H, 0.53 for C and −1.33 for O. A line's dipole needn't follow from the mean Born charges, since their principal values run from 1.15 to 2.08 for Cu, from −0.19 to 1.63 for H, from −0.47 to 2.87 for C and from −2.43 to −0.50 for O.", "A proton lies in a short hydrogen bond, which harmonic vibrations describe poorly.", "The remaining notes are on the crystal's structure and ground state.", "Its volume ends 7% smaller than in the measured structure from which it began. The calculation leaves out thermal and zero-point expansion.", "The magnetic order is undecided, since the lowest states are too close to rank with confidence.", "The gap depends on the order: in r²SCAN+rVV10 and on the same k-points, another state, with opposed spins and no net moment, has a gap that is 0.20 eV wider."]}, "run_times": {"this_property": ["r²SCAN+rVV10 finite-difference Γ-point phonons with their ground state (25 atoms, 80 k-points, spin-polarised): 8.2 min on 16 vCPUs (AMD EPYC).", "r²SCAN+rVV10 single point with Berry-phase polarisation, 76 runs (25 atoms, 144 k-points, spin-polarised): 14 to 25 s each on 16 vCPUs, summing to 24 min.", "HSE06 single point (25 atoms, 24 k-points, spin-polarised): 19 s on 16 vCPUs (AMD EPYC).", "HSE06 DFPT permittivity and Born charges with their ground state (25 atoms, 24 k-points, further k-points of its own for the field's response, spin-polarised): 3.7 min on 16 vCPUs (AMD EPYC).", "Together these used 9.6 vCPU-hours."]}}